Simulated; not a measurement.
{"formula": "Y3In", "space_group": "Immm", "property": "optical response and colour of a metal", "method": {"name": "r²SCAN", "program": "dft", "known_error": "In our tests on 21 metals, its reflectance near 633 nm missed the measured one by 4 percentage points in the median, but by 19 to 28 in copper, TiN and AuAl₂, and in an earlier test by 38 in VN."}, "notes": ["The spectrum is that of independent particles, without local fields or spin–orbit coupling. The free electrons' damping isn't calculated, but taken as 0.1 eV. The transitions between bands are smeared by 0.1 eV, and their lifetimes, which would smooth peaks and dips, are left out.", "A reflectance is a flat surface's at normal incidence, and the colour is that of its mirror reflection in daylight. They and ε are means over polarisations. The film is free-standing and has that mean ε, and the sunlight is AM1.5G. The sphere is far smaller than the wavelength, and a value for a range is a mean over photon energy. The dip is the lowest clear local minimum from 390 to 750 nm, and its place is only rough.", "The lowest plasmon is taken as the first energy at which ε₁ rises through zero with an ε₂ under 2, or under 5 if that zero is sharp. The strongest peak of energy loss can lie far higher. Over 8 eV ε₁ often grazes zero, so the plasmon can be many eV wide, and another zero could have counted. Its energy hasn't been tested against measurement."], "caution": "The crystal's structure or ground state is in some doubt; see the notes after the results.", "values": {"unscreened_plasma_energy_of_free_electrons_eV": 3.1, "least_unscreened_plasma_energy_over_polarisations_eV": 2.92, "polarisation_of_plasmon_and_onset": "along a", "lowest_plasmon_eV": 12.26, "interband_onset_eV": null, "reflectance_percent": {"450 nm": 52, "550 nm": 52, "633 nm": 50, "650 nm": 49}, "permittivity_at_633_nm": {"ε1": 2.7, "ε2": 18}, "dip_in_reflectance": {"wavelength_nm": 690, "reflectance_percent": 48}, "interband_ε2": {"0.5 eV": 51, "0.75 eV": 45, "1 eV": 28, "1.25 eV": 19, "1.5 eV": 17, "2 eV": 18, "3 eV": 11, "5 eV": 6.8}, "colour_CIELAB": {"L*": 77, "a*": -2, "b*": 0, "C*": 2}, "sunlight_absorbed_by_an_opaque_piece_percent": 45, "daylight_through_a_10_nm_film_percent": 25, "width_of_hyperbolic_range_eV": 0.0, "absorption_of_a_small_sphere_in_water_um2_per_um3": {"400 to 700 nm": 18, "700 to 1350 nm": 7.2}, "mean_interband_ε2_from_800_to_2500_nm": 32}, "structure": {"cell": {"a": 3.916, "b": 5.318, "c": 11.483}, "sites": [["Y", "2a", 0, 0, 0], ["Y", "4j", 0.5, 0, 0.2796], ["In", "2c", 0.5, 0.5, 0]], "relaxed_in": "r²SCAN", "starting_structure": "a calculated one from the Alexandria database"}, "ground_state": {"method": "r²SCAN", "program": "dft", "energy_above_hull_meV_per_atom": 45, "magnetic_order": "none"}, "notes_on_the_results": {"notes": ["The free electrons' plasma energy is 3.10 eV (3.4 along a, 2.9 along b and 2.9 along c). The plasmon is given for light polarised along a, where the crystal conducts best. That polarisation's ε₁ first rises through zero at 0.53 eV, but with an ε₂ of 43 that is too damped to count as a plasmon. The lowest zero that is sharp, or has little loss, is the plasmon at 12.26 eV.", "Up to 8 eV, the mean ε₂ of the transitions between bands has local peaks of 54 at 0.6 eV, 6.8 at 4.9 eV and 5.1 at 6.5 eV. For light polarised along a, the ε₂ of the transitions between bands is already over 1 at 0.3 eV, the lowest energy that is looked at, so no onset is given. A clear window, in which it stays under 1 just above the plasmon, is looked for only where the plasmon lies under 5 eV.", "The absorption of a small sphere of it in water has no strong, clear peak between 0.5 and 5 eV, but rises to 74 μm² per μm³ by 5 eV. The sphere's plasmon needs ε₁ near −3.5 and a small ε₂.", "From 4.22 eV to 4.89 eV, ε₁ is negative for one polarisation and positive for another, and that is the widest of several such stretches. But to count as hyperbolic it has to be larger in size than ε₂ in both, and no such range is 0.05 eV wide. Within that stretch it comes nearest at 4.44 eV, where ε is 1.5 + 6.1i along a, −2.8 + 4.8i along b and 0.18 + 5.1i along c.", "The remaining notes are on the crystal's structure and ground state.", "Another structure of this formula, one from the Materials Project in space group P6_3/mmc, lies 25 meV per atom below the crystal."]}, "run_times": {"this_property": ["r²SCAN single point with independent-particle optics (4 atoms, 480 k-points, 240-point k-mesh for the optics, 72 bands, k·p interpolation between the k-points): 48 s on 4 vCPUs (Intel Xeon)."]}}